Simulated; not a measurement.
{"formula": "HfTi2Nb", "space_group": "P2_1/m", "property": "relaxed structure and formation energy", "method": {"name": "r²SCAN", "program": "dft", "known_error": "On alloys and other crystals with few anions or none in our tests, it missed measured formation enthalpies by 0.05 eV per atom and volumes by 1.5% on average. Its competing phases and elements may have used any of our builds. Put on one zero, their energies agreed within 0.13 meV per atom in nine of ten, but about one magnetic run in fifty ended in another state."}, "notes": ["The values with spin–orbit coupling rest on a further run, with no atom moved. All the others leave it out.", "The hull is built from a list of measured and predicted phases of these elements, in the same method. Most of those were relaxed by a learned potential and then loosely by DFT, which in a few left the potential's cell as it was.", "In our tests the cohesive energies of 22 transition metals missed by 0.4 eV per atom on average, and a compound carries its elements' errors in proportion.", "The states at the Fermi level are averaged over about 0.1 eV.", "A label such as Ti1 counts that element's sites, in the structure's order.", "The formation energy is relative to hcp Hf, ω-Ti (lower in r²SCAN than its usual form) and bcc Nb.", "Our list of phases has no other structure of this formula, so none was compared."], "structure": {"cell": {"a": 5.514, "b": 4.587, "c": 5.985, "beta": 97.82}, "sites": [["Hf", "2e", 0.1431, 0.25, 0.205], ["Ti", "2e", 0.6406, 0.25, 1.0029], ["Ti", "2e", 0.6567, 0.25, 0.4904], ["Nb", "2e", 0.1696, 0.25, 0.7095]], "relaxed_in": "r²SCAN", "before_relaxation": {"source": "a calculated one from the Alexandria database", "space_group": "P2_1/m", "cell": {"a": 5.529, "b": 4.599, "c": 5.969, "beta": 98.07}, "sites": [["Hf", "2e", 0.1417, 0.25, 0.205], ["Ti", "2e", 0.6376, 0.25, 0.9991], ["Ti", "2e", 0.6562, 0.25, 0.4854], ["Nb", "2e", 0.169, 0.25, 0.7094]]}}, "values": {"formation_energy_eV_per_atom": 0.076, "energy_above_hull_meV_per_atom": 88, "cohesive_energy_eV_per_atom": 5.47, "band_gap_eV": 0.0, "states_at_fermi_level_per_eV_per_atom": 1.07, "unenhanced_sommerfeld_coefficient_mJ_per_K2_per_mol_of_atoms": 2.53, "density_g_per_cm3": 8.13, "volume_Å3_per_atom": 18.75, "magnetic_order": "none", "formation_energy_with_spin_orbit_eV_per_atom": 0.072, "band_gap_with_spin_orbit_eV": 0.0, "states_at_fermi_level_with_spin_orbit_per_eV_per_atom": 1.08, "dimensions_of_bonding": 3, "is_polar": false, "nearest_neighbours_Å": {"Ti–Ti": 2.77, "Ti–Nb": 2.81, "Hf–Ti": 2.87}, "neighbours": {"Hf": "8 Ti at 2.87 to 3.37 Å, 4 Nb (2 at 2.96, 1 at 2.99 and 1 at 3.00 Å) and 2 Hf at 3.57 Å", "Ti1": "4 Ti (2 at 2.77, 1 at 2.91 and 1 at 3.08 Å), 4 Hf (1 at 2.87, 2 at 2.94 and 1 at 3.15 Å) and 3 Nb (1 at 2.93 and 2 at 2.97 Å)", "Ti2": "4 Nb (2 at 2.81, 1 at 2.95 and 1 at 3.15 Å), 4 Ti (2 at 2.88, 1 at 2.91 and 1 at 3.08 Å) and 4 Hf (2 at 3.04, 1 at 3.10 and 1 at 3.37 Å) [anticuboctahedron]", "Nb": "7 Ti at 2.81 to 3.15 Å and 4 Hf (2 at 2.96, 1 at 2.99 and 1 at 3.00 Å)"}, "shortest_distances_of_other_pairs_Å": {"Nb–Nb": 3.71}, "lowest_mixture_of_other_formulas": [{"formula": "HfTi2", "space_group": "P6/mmm", "share_of_atoms": 0.75, "formation_energy_eV_per_atom": -0.017, "structure_is_from": "OQMD"}, {"formula": "Nb", "share_of_atoms": 0.25}], "energy_above_that_mixture_meV_per_atom": 88}, "notes_on_the_results": {"notes": ["DFT reaches this structure both by itself and after a learned potential has taken the relaxation's first steps. No distortion of lower symmetry was looked for, except any that an order of spins or orbitals brings, so the crystal may be unstable against one.", "No lower state came from starting with parallel or opposed spins. The first, coarse run had moments, which died in the relaxation."]}, "run_times": {"relaxation_and_ground_state": ["The learned potential PET-MAD, first guess at the structure, which DFT may not use (8 atoms): 11 s on 4 vCPUs (Intel Xeon).", "r²SCAN single point, 6 runs (8 atoms): from 17 s to 25 s (both of those: 336 k-points, light settings) on 4 vCPUs (Intel Xeon), summing to 2.0 min.", "r²SCAN single point, 18 runs: from 14 s (8 atoms, 336 k-points, spin-polarised, light settings) to 79 s (16 atoms, 180 k-points, spin-polarised, light settings) on 16 vCPUs, summing to 9.3 min.", "r²SCAN relaxation, 5 runs (8 atoms): from 23 s (90 k-points, spin-polarised, 6 steps) to 86 s (250 k-points, spin-polarised, 16 steps) on 16 vCPUs (Intel Xeon), summing to 4.0 min.", "r²SCAN single point with band energies (8 atoms, 336 k-points, bands at 393 k-points): 20 s on 16 vCPUs (Intel Xeon).", "r²SCAN single point with density of states (8 atoms, 128 k-points, 1,024-point k-mesh for the density of states): 11 s on 16 vCPUs (Intel Xeon).", "r²SCAN+SOC single point with density of states (8 atoms, 128 k-points, 1,024-point k-mesh for the density of states): 53 s on 16 vCPUs (Intel Xeon).", "Together these used 4.0 vCPU-hours."]}}